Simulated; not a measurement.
{"formula": "CdTe", "space_group": "F-43m", "property": "phonon spectrum", "method": {"name": "harmonic phonons by finite displacements in r²SCAN+rVV10", "program": "The DFT code for the forces and phonopy 4.13 for the interpolation, with our own scripts for the force constants and sums", "known_error": "In our tests of r²SCAN on insulators without moments, the highest optical frequency at Γ, without any longitudinal shift, was typically 1.3% from the measured one (91 crystals) and the entropy at 298 K 1.2% (62), with nine in ten within about 6 and 4%, but one soft polar mode was 30% too low."}, "notes": ["The force constants are from frozen waves at 11 distinct wavevectors, on a superlattice that is at least 22 Å across.", "The LO–TO splitting is from Born charges and ε∞ found by perturbation theory with r²SCAN.", "The optical frequencies at Γ are without the shift of the longitudinal modes.", "The sums over the modes are given whether or not the crystal survives to each temperature, and leave out anharmonicity and thermal expansion.", "An instability between the calculated wavevectors could be missed, as could a weak one to a uniform strain.", "The Debye temperature is that of a Debye spectrum with the same mean frequency, and can lie far from the usual one, which rests on the sound waves.", "The dispersion's lines are in the reciprocal axes of the conventional cell, and run from Γ up to the wave that doubles the primitive cell. A point with * is interpolated, which is least sure for the lowest branches, and can make a real mode imaginary. At ζ = 0 the longitudinal modes have their shift for that direction.", "The values leave out spin–orbit coupling.", "The remaining notes are on the crystal's structure and ground state.", "Without spin–orbit coupling, a narrow gap in r²SCAN+rVV10 of a compound of Sb, Te, Hg or Tl can be too wide as well as too narrow.", "With spin–orbit coupling a gap in r²SCAN+rVV10 is usually too narrow, so it needn't be nearer the real one than the gap without."], "values": {"has_imaginary_modes": false, "highest_frequency_cm-1": 166, "optical_frequencies_at_gamma_cm-1": [140, 140, 140], "highest_longitudinal_frequency_at_gamma_cm-1": 166, "frequencies_at_zone_boundary_cm-1": {"L": [27, 27, 107, 144, 144, 146], "X": [33, 33, 129, 130, 148, 148]}, "dispersion_cm-1": {"(ζ, 0, 0)": {"ζ = 0": [0, 0, 0, 140, 140, 166], "ζ = 1/4*": [20, 20, 38, 142, 142, 163], "ζ = 1/2": [32, 32, 74, 143, 143, 158], "ζ = 3/4*": [33, 33, 106, 147, 147, 147], "ζ = 1": [33, 33, 129, 130, 148, 148]}, "(ζ, ζ, 0)": {"ζ = 0": [0, 0, 0, 140, 140, 166], "ζ = 1/4": [20, 30, 55, 141, 142, 161], "ζ = 1/2": [32, 47, 92, 141, 143, 155], "ζ = 3/4": [34, 48, 117, 129, 146, 154], "ζ = 1": [33, 33, 129, 130, 148, 148]}, "(ζ, ζ, ζ)": {"ζ = 0": [0, 0, 0, 140, 140, 166], "ζ = 1/8*": [15, 15, 37, 141, 141, 164], "ζ = 1/4*": [24, 24, 70, 142, 142, 158], "ζ = 3/8*": [27, 27, 96, 144, 144, 150], "ζ = 1/2": [27, 27, 107, 144, 144, 146]}}, "density_of_states": {"bin_width_cm-1": 10, "percent_of_modes": [0, 1, 5, 17, 11, 1, 1, 1, 2, 3, 5, 3, 2, 6, 28, 14, 1]}, "mean_frequency_cm-1": 101, "mean_frequency_by_element_cm-1": {"Cd": 95, "Te": 107}, "debye_temperature_of_the_mean_frequency_K": 194, "widest_gap_cm-1": 0, "zero_point_energy_meV_per_atom": 18.8, "vibrational_free_energy_meV_per_atom": {"50 K": 17, "100 K": 8, "200 K": -24, "298 K": -68, "600 K": -247, "1000 K": -545}, "vibrational_entropy_J_per_K_mol_atoms": {"50 K": 10.7, "100 K": 22.6, "200 K": 38.1, "298 K": 47.7, "600 K": 64.9, "1000 K": 77.6}, "isochoric_heat_capacity_J_per_K_mol_atoms": {"50 K": 13.3, "100 K": 20.4, "200 K": 23.6, "298 K": 24.3, "600 K": 24.8, "1000 K": 24.9}, "isochoric_specific_heat_at_298_K_J_per_g_K": 0.203, "mean_on_site_force_constant_N_per_m": {"Cd": 76, "Te": 105}, "rms_displacement_along_one_axis_at_298_K_Å": {"Cd": 0.158, "Te": 0.136}, "rms_displacement_along_one_axis_at_0_K_Å": {"Cd": 0.049, "Te": 0.043}}, "measured": ["The measured heat capacity is 25 J/(K·mol of atoms), at 298 K, from published high-temperature heat capacities (assessed by Brebrick, Journal of Phase Equilibria and Diffusion, 2010).", "The measured highest Raman-active phonon that isn't an LO mode is 141 cm⁻¹, at room temperature, by Raman scattering, on a film (Kosyak et al., Journal of Alloys and Compounds, 2016).", "A measured heat capacity is at constant pressure, and so tends to lie above one at constant volume. It also includes any share of the spins and of the conduction electrons.", "A measured frequency includes anharmonicity, which a harmonic one leaves out, and a mode that the measurement doesn't see can lie higher.", "Measured: Debye temperature 162 K (cubic, 300 K).", "Measured: Debye temperature 158 K.", "Measured: Debye temperature 162 K.", "Measured: heat capacity 49.2 J/(mol K) (cubic, 300 K).", "Measured: heat capacity 24.7 J/(K·mol of atoms) (zincblende, 300 K).", "Measured: heat capacity 50.2 J/(mol K) (zincblende, 298.15 K).", "Measured: highest zone-centre phonon 141 cm⁻¹ (Raman scattering).", "Measured: standard entropy 100.4 J/(mol K) (298 K).", "Measured: standard entropy 100 J/(mol K), or 50 J/(K·mol of atoms) (single crystal, 298 K).", "Measured: standard entropy 100 J/(mol K) (single crystal, 298 K).", "Measured: zone-centre LO phonon 168 cm⁻¹ (zincblende, 300 K, FIR reflectivity and Raman).", "Measured: zone-centre LO phonon 171 cm⁻¹ (bulk, unstrained, Raman).", "Measured: zone-centre LO phonon 21.1 meV (bulk, approximate)."], "structure": {"cell": {"a": 6.52}, "sites": [["Cd", "4a", 0, 0, 0], ["Te", "4c", 0.25, 0.25, 0.25]], "relaxed_in": "r²SCAN+rVV10", "starting_structure": "a measured one from the Crystallography Open Database"}, "ground_state": {"method": "r²SCAN+rVV10", "program": "dft", "energy_above_hull_meV_per_atom": 0, "magnetic_order": "none"}, "notes_on_the_results": {"notes": ["The zone's boundary is listed only where a wave doubles the cell. The softest mode there has 53% of its kinetic energy on Cd and 47% on Te, and moves the atoms mostly across the wavevector. Cd moves furthest.", "The spectrum has no gap wider than 6 cm⁻¹."]}, "run_times": {"this_property": ["r²SCAN+rVV10 single point, 6 runs: from 9 s (2 atoms, 8×8×8 k-mesh) to 2.2 min (4 atoms, 256 k-points) on 4 vCPUs, summing to 7.2 min.", "r²SCAN+rVV10 single point, 18 runs: from 49 s (8 atoms, 128 k-points) to 2.9 min (16 atoms, 64 k-points) on 16 vCPUs, summing to 35 min.", "r²SCAN DFPT permittivity and Born charges with their ground state (2 atoms, 7×7×7 k-mesh, 10×10×10 k-mesh for the field's response in a reduced basis): 59 s on 4 vCPUs (Intel Xeon).", "phonopy, phonon spectrum and thermal properties from given force constants (2 atoms): 2 s on 4 vCPUs (AMD EPYC).", "phonopy, phonon density of states from given force constants (2 atoms): 2 s on 4 vCPUs (AMD EPYC).", "phonopy, phonon dispersion from given force constants (2 atoms): 2 s on 4 vCPUs (AMD EPYC).", "Together these used 10 vCPU-hours."]}}